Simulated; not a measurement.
{"formula": "Ba2Pd3CuSn4", "space_group": "P-4m2", "property": "optical response and colour of a metal", "method": {"name": "r²SCAN", "program": "dft", "known_error": "In our tests on 21 metals, its reflectance near 633 nm missed the measured one by 4 percentage points in the median, but by 19 to 28 in copper, TiN and AuAl₂, and in an earlier test by 38 in VN."}, "notes": ["The spectrum is that of independent particles, without local fields or spin–orbit coupling. The free electrons' damping isn't calculated, but taken as 0.1 eV. The transitions between bands are smeared by 0.1 eV, and their lifetimes, which would smooth peaks and dips, are left out.", "A reflectance is a flat surface's at normal incidence, and the colour is that of its mirror reflection in daylight. They and ε are means over polarisations. The film is free-standing and has that mean ε, and the sunlight is AM1.5G. The sphere is far smaller than the wavelength, and a value for a range is a mean over photon energy.", "The lowest plasmon is taken as the first energy at which ε₁ rises through zero with an ε₂ under 2, or under 5 if that zero is sharp. The strongest peak of energy loss can lie far higher. Over 8 eV ε₁ often grazes zero, so the plasmon can be many eV wide, and another zero could have counted. Its energy hasn't been tested against measurement."], "structure": {"cell": {"a": 4.735, "c": 10.842}, "sites": [["Ba", "2g", 0, 0.5, 0.2451], ["Pd", "1a", 0, 0, 0], ["Pd", "2g", 0, 0.5, 0.6287], ["Cu", "1b", 0.5, 0.5, 0], ["Sn", "1c", 0.5, 0.5, 0.5], ["Sn", "1d", 0, 0, 0.5], ["Sn", "2g", 0, 0.5, 0.8838]], "relaxed_in": "r²SCAN", "starting_structure": "a calculated one from the Alexandria database"}, "values": {"unscreened_plasma_energy_of_free_electrons_eV": 4.3, "least_unscreened_plasma_energy_over_polarisations_eV": 3.01, "polarisation_of_plasmon_and_onset": "across c", "lowest_plasmon_eV": 11.37, "interband_onset_eV": null, "reflectance_percent": {"450 nm": 35, "550 nm": 61, "633 nm": 64, "650 nm": 65}, "permittivity_at_633_nm": {"ε1": -8.5, "ε2": 11}, "interband_ε2": {"0.5 eV": 67, "0.75 eV": 39, "1 eV": 26, "1.25 eV": 24, "1.5 eV": 22, "2 eV": 11, "3 eV": 5.8, "5 eV": 6.3}, "plasmonic_quality_−ε1/ε2_at_633_nm": 0.76, "colour_CIELAB": {"L*": 82, "a*": -5, "b*": 23, "C*": 24}, "sunlight_absorbed_by_an_opaque_piece_percent": 38, "daylight_through_a_10_nm_film_percent": 43, "width_of_hyperbolic_range_eV": 0.0, "absorption_of_a_small_sphere_in_water_um2_per_um3": {"400 to 700 nm": 32, "700 to 1350 nm": 5.5}, "mean_interband_ε2_from_800_to_2500_nm": 32}, "ground_state": {"method": "r²SCAN", "program": "dft", "energy_above_hull_meV_per_atom": 28, "magnetic_order": "none"}, "notes_on_the_results": {"notes": ["The free electrons' plasma energy is 4.30 eV (4.8 across c and 3.0 along c). The plasmon is given for light polarised across c, where the crystal conducts best. That polarisation's ε₁ first rises through zero at 3.29 eV, but with an ε₂ of 6.5 that is too damped to count as a plasmon. The lowest zero that is sharp, or has little loss, is the plasmon at 11.37 eV. By axis, the lowest plasmons are: none under 8 eV (a zero at 3.29 eV is too damped) across c and 2.72 eV along c.", "Up to 8 eV, the mean ε₂ of the transitions between bands has a local peak of 8.0 at 4.1 eV. For light polarised across c, the ε₂ of the transitions between bands is already over 1 at 0.3 eV, the lowest energy that is looked at, so no onset is given. A clear window, in which it stays under 1 just above the plasmon, is looked for only where the plasmon lies under 5 eV.", "At 633 nm, depending on the polarisation, it reflects 62% across c and 68% along c, a contrast of 6 points.", "Between 0.5 and 5 eV, a small sphere of it in water absorbs with its most prominent peak at 2.52 eV, where its cross-section for each volume is 52 μm² per μm³ and ε is −2.7 + 3.6i for the polarisation that absorbs most. By 5 eV that cross-section has risen further, to 71. The sphere's plasmon needs ε₁ near −3.5 and a small ε₂.", "From 2.73 eV to 3.29 eV, ε₁ is negative for one polarisation and positive for another, and that is the widest of several such stretches. But to count as hyperbolic it has to be larger in size than ε₂ in both, and no such range is 0.05 eV wide. Within that stretch it comes nearest at 2.79 eV, where ε is −1.4 + 7.3i across c and 0.75 + 3.5i along c."]}, "run_times": {"this_property": ["r²SCAN single point with independent-particle optics (10 atoms, 256 k-points, 128-point k-mesh for the optics, 171 bands, k·p interpolation between the k-points): 2.6 min on 4 vCPUs (AMD EPYC)."]}}